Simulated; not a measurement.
{"formula": "Rb2TeI6", "space_group": "Fm-3m", "property": "relaxed structure and ground state", "method": {"name": "PBE0", "program": "dft", "in_general": "The crystal is relaxed with density functional theory in a plane-wave PAW code, using PBE0, a hybrid functional with a quarter of exact exchange, with spin. DFT starts from a learned potential's guess (PET-MAD or PET-OMat) where that lies near the starting structure, and from the starting structure too where the guess goes far. A few collinear magnetic orders are tried wherever a moment survives, and the relaxation keeps the starting symmetry unless such an order lowers it. All this is at 0 K, for perfectly ordered crystals, without zero-point energy, spin–orbit coupling, a Hubbard U or long-range dispersion forces. Here r²SCAN relaxes each crystal first and searches its magnetic orders. PBE0 then relaxes it again on a coarser k-mesh, and its energy is corrected to the usual mesh by the change that r²SCAN shows between the two. In HSE06, where we tested it, that leaves an error of about 2 meV per atom in an insulator, and up to 20 in a metal. Where both functionals give a crystal no moments and a gap of over 0.15 eV, and r²SCAN shows that the coarser mesh displaces its structure, that is corrected in the same way.", "caveats": ["PBE0 is meant for wide gaps. In our tests, those that it put under 5 eV were 0.5 eV too wide on average, though ZnO's and AgCl's were a little too narrow.", "Spin–orbit coupling, which is left out, may narrow this gap. In our tests on 207 iodides, pooled over methods from PBE and r²SCAN to hybrids and G₀W₀, it took 0.2 eV off the gap in the median, and up to 0.5."]}, "structure": {"cell": {"a": 11.816}, "sites": [["Rb", "8c", 0.25, 0.25, 0.25], ["Te", "4a", 0, 0, 0], ["I", "24e", 0.2478, 0, 0]], "relaxed_in": "PBE0", "starting_structure": "a calculated one from the Materials Cloud three-dimensional crystals database, as copied in the data set Massive Atomic Diversity", "before_relaxation": {"space_group": "Fm-3m", "cell": {"a": 11.494}, "sites": [["Rb", "8c", 0.25, 0.25, 0.25], ["Te", "4a", 0, 0, 0], ["I", "24e", 0.2546, 0, 0]]}}, "values": {"volume_Å3_per_atom": 45.83, "density_g_per_cm3": 4.27, "formation_energy_eV_per_atom": -0.838, "band_gap_eV": 2.55, "least_direct_gap_eV": 2.86, "magnetic_order": "none"}, "notes_on_the_results": {"notes": ["Relaxed Rb₂TeI₆: space group Fm-3m, 9 atoms in the primitive cell, 45.83 Å³ per atom, 4.27 g/cm³", "Neighbours: Rb has 12 I at 4.18 Å [RbI₁₂ cuboctahedron]. Te has 6 I at 2.93 Å [TeI₆ octahedron]. I has 1 Te at 2.93 Å and 4 Rb at 4.18 Å.", "Formation energy: −0.838 eV per atom, from bcc Rb (space group Im-3m), trigonal Te (space group P3_121) and solid I₂ (space group Cmce).", "Magnetism: no moments.", "r²SCAN had relaxed the crystal to 45.36 Å³ per atom.", "Band gap (PBE0): 2.55 eV, indirect, from W to L. The least direct gap is 2.86 eV, at L. Spin–orbit coupling, which is left out, may narrow this gap. In our tests on 207 iodides, pooled over methods from PBE and r²SCAN to hybrids and G₀W₀, it took 0.2 eV off the gap in the median, and up to 0.5. On this structure r²SCAN's gap is 1.65 eV, and its least direct gap is 1.94 eV. PBE0 is meant for wide gaps. In our tests, those that it put under 5 eV were 0.5 eV too wide on average, though ZnO's and AgCl's were a little too narrow."]}, "run_times": {"this_calculation": ["r²SCAN single point, 3 runs (9 atoms): from 8 s (3×3×3 k-mesh, spin-polarised) to 15 s (5×5×5 k-mesh) on 4 vCPUs, summing to 34 s.", "r²SCAN relaxation, 2 runs (9 atoms): 10 s (3×3×3 k-mesh, 5 steps) and 10 s (5×5×5 k-mesh, 2 steps) on 4 vCPUs (AMD EPYC).", "PBE0 relaxation (9 atoms, 16 k-points, 6 steps): 69 s on 16 vCPUs (AMD EPYC).", "r²SCAN single point with band energies, 3 runs (9 atoms, 3×3×3 k-mesh): from 8 s (bands at 15 k-points) to 17 s (bands at 23 k-points) on 4 vCPUs, summing to 38 s.", "PBE0 single point with band energies (9 atoms, 3×3×3 k-mesh, bands at 2 k-points): 33 s on 16 vCPUs (AMD EPYC).", "Together these used 33 vCPU-minutes."]}}